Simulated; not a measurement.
{"formula": "Fe3RuPt12", "space_group": "P4/mmm", "property": "relaxed structure and formation energy", "method": {"name": "r²SCAN", "program": "our DFT code", "known_error": "On magnetic metals in our tests, it missed measured formation enthalpies by 0.08 eV per atom and volumes by 2% on average. Its competing phases and elements may have used any of our builds. Put on one zero, their energies agreed within 0.13 meV per atom in nine of ten, but about one magnetic run in fifty ended in another state."}, "notes": ["A learned potential took the relaxation's first steps, and DFT finished it. No distortion of lower symmetry was looked for, except any that an order of spins or orbitals brings, so the crystal may be unstable against one.", "The values with spin–orbit coupling rest on a further run, with no atom moved and the spins started along c. All the others leave it out. In our tests on six compounds, our DFT code and VASP differed by 0.01 eV per atom on average in the coupling's effect on the formation energy.", "The hull is built from a list of measured and predicted phases of these elements, in the same method. Most of those were relaxed by a learned potential and then loosely by DFT, which in a few left the potential's cell as it was.", "In our tests the cohesive energies of 22 transition metals missed by 0.4 eV per atom on average, and a compound carries its elements' errors in proportion.", "The states at the Fermi level are averaged over about 0.1 eV.", "A label such as Fe1 counts that element's sites, in the structure's order.", "The formation energy is relative to ferromagnetic bcc Fe, hcp Ru and fcc Pt.", "Our list of phases has no other structure of this formula, so none was compared.", "r²SCAN puts the magnetic metals Cr, Fe and Co too low in energy beside many of their compounds, so one that has been made can seem unstable, most of all where that element is among its competing phases. In our tests, the formation energies of CoSb, Co₂P, Zr₂Co, HfCo₂, FeGe, FeSi and Cr₃Si lay about 0.1 to 0.2 eV per atom above measured ones, but those of Pt's alloys with Cr or Fe (CrPt₃, FePt, FePt₃ and Fe₃Pt) lay about as far below.", "The magnetic orders were compared without spin–orbit coupling, which is strong on Ru, and can change which is lowest.", "r²SCAN can give a metal moments that are too large, or that the real one lacks, and can choose the wrong order."], "structure": {"cell": {"a": 3.899, "c": 15.518}, "sites": [["Fe", "1a", 0, 0, 0], ["Fe", "2g", 0, 0, 0.2481], ["Ru", "1b", 0, 0, 0.5], ["Pt", "1c", 0.5, 0.5, 0], ["Pt", "1d", 0.5, 0.5, 0.5], ["Pt", "2h", 0.5, 0.5, 0.2483], ["Pt", "4i", 0, 0.5, 0.1242], ["Pt", "4i", 0, 0.5, 0.372]], "relaxed_in": "r²SCAN", "before_relaxation": {"source": "a calculated one from the Alexandria database", "space_group": "P4/mmm", "cell": {"a": 3.93, "c": 15.586}, "sites": [["Fe", "1a", 0, 0, 0], ["Fe", "2g", 0, 0, 0.2485], ["Ru", "1b", 0, 0, 0.5], ["Pt", "1c", 0.5, 0.5, 0], ["Pt", "1d", 0.5, 0.5, 0.5], ["Pt", "2h", 0.5, 0.5, 0.2484], ["Pt", "4i", 0, 0.5, 0.1242], ["Pt", "4i", 0, 0.5, 0.3725]]}}, "values": {"formation_energy_eV_per_atom": -0.217, "energy_above_hull_meV_per_atom": 22, "cohesive_energy_eV_per_atom": 5.75, "band_gap_eV": 0.0, "states_at_fermi_level_per_eV_per_atom": 0.77, "unenhanced_sommerfeld_coefficient_mJ_per_K2_per_mol_of_atoms": 1.81, "density_g_per_cm3": 18.37, "volume_Å3_per_atom": 14.75, "magnetic_order": "antiferromagnetic", "kind_of_order_is_decided_in_this_method": true, "net_moment_μB_per_formula_unit": 0.0, "formation_energy_with_spin_orbit_eV_per_atom": -0.201, "band_gap_with_spin_orbit_eV": 0.0, "states_at_fermi_level_with_spin_orbit_per_eV_per_atom": 0.77, "dimensions_of_bonding": 3, "is_polar": false, "nearest_neighbours_Å": {"Fe–Pt": 2.74, "Pt–Pt": 2.74, "Ru–Pt": 2.76}, "neighbours": {"Fe1 and Fe2": "12 Pt at 2.74 to 2.76 Å [cuboctahedron]", "Ru": "12 Pt (4 at 2.76 and 8 at 2.78 Å) [cuboctahedron]", "Pt1, Pt3 and Pt4": "8 Pt at 2.74 to 2.76 Å and 4 Fe at 2.74 to 2.76 Å [cuboctahedron]", "Pt2": "4 Ru at 2.76 Å and 8 Pt at 2.78 Å [cuboctahedron]", "Pt5": "8 Pt (2 at 2.74, 4 at 2.76 and 2 at 2.78 Å), 2 Fe at 2.74 Å and 2 Ru at 2.78 Å [cuboctahedron]"}, "shortest_distances_of_other_pairs_Å": {"Fe–Fe": 3.85, "Ru–Ru": 3.9, "Fe–Ru": 3.91}, "lowest_mixture_of_other_formulas": [{"formula": "FePt5", "space_group": "Cmmm", "share_of_atoms": 0.562, "formation_energy_eV_per_atom": -0.225, "structure_is_from": "OQMD"}, {"formula": "FePt3", "space_group": "Pm-3m", "share_of_atoms": 0.375, "formation_energy_eV_per_atom": -0.297, "structure_is_from": "the Materials Project"}, {"formula": "Ru", "share_of_atoms": 0.062}], "energy_above_that_mixture_meV_per_atom": 22}, "run_times": {"relaxation_and_ground_state": ["The learned potential PET-OMat, first guess at the structure, which DFT may not use (16 atoms): 10 s on 4 vCPUs (AMD EPYC).", "Our DFT code, r²SCAN single point, 9 runs (16 atoms): from 9 s (32 k-points, spin-polarised) to 67 s (196 k-points, spin-polarised, light settings) on 4 vCPUs, summing to 4.0 min.", "Our DFT code, r²SCAN single point, 11 runs (spin-polarised): from 7 s (16 atoms, 256 k-points, light settings) to 1.7 min (32 atoms, 128 k-points, light settings) on 16 vCPUs, summing to 8.4 min.", "Our DFT code, r²SCAN relaxation, 2 runs (spin-polarised, 5 steps): 13 s (16 atoms, 196 k-points) and 27 s (32 atoms, 100 k-points) on 16 vCPUs (AMD EPYC).", "Our DFT code, r²SCAN single point with band energies (32 atoms, 324 k-points, bands at 69 k-points, spin-polarised): 3.0 min on 16 vCPUs (Intel Xeon).", "Our DFT code, r²SCAN single point with density of states (32 atoms, 36 k-points, 288-point k-mesh for the density of states, spin-polarised): 48 s on 16 vCPUs (Intel Xeon).", "Our DFT code, r²SCAN+SOC single point with density of states (32 atoms, 36 k-points, 288-point k-mesh for the density of states): 85 s on 16 vCPUs (AMD EPYC).", "Together these used 4.1 vCPU-hours."]}}